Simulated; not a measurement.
{"formula": "Eu(CO3)F", "space_group": "C2", "property": "band gap and magnetic moments under pressure", "method": {"name": "r²SCAN, from cells of slightly less and more volume with the shape and atoms relaxed, at 0 K", "program": "dft", "known_error": "In our tests of r²SCAN on nine mostly stiff crystals without moments, the gap's dE/d ln V was on average 1.0 eV from the measured one and its dE/dP 7 meV per GPa, though a soft crystal's error per GPa can be many times that, and those tests say nothing of a magnet's slopes."}, "notes": ["The remaining notes are on the crystal's structure and ground state.", "r²SCAN puts Eu's filled 4f levels too high, which narrows the gap of a compound of divalent Eu or closes it, and its volume can be 5% too small. It also binds trivalent Eu too weakly, by about 0.6 eV for each Eu atom beyond its usual error, in our test against measurement.", "Beside the open 4f shell of trivalent Ce, Eu or Yb, the gap in r²SCAN usually opens at the 4f levels, and was 4 to 8 times too narrow in our tests on five oxides.", "r²SCAN can choose the wrong magnetic order, or give one to a crystal that really has none."], "caution": "Some of these results are doubtful; see the notes after them.", "structure": {"cell": {"a": 15.547, "b": 7.04, "c": 9.681, "beta": 128.35}, "sites": [["Eu", "4c", 0.0001, 0, 0.2515], ["Eu", "4c", 0.1635, 0.5082, 0.4276], ["Eu", "4c", 0.1639, 0.5082, 0.9293], ["C", "2a", 0, 0.2711, 0], ["C", "2b", 0, 0.2651, 0.5], ["C", "4c", 0.1999, 0.8725, 0.6997], ["C", "4c", 0.2007, 0.8713, 0.2007], ["O", "2a", 0, 0.0878, 0], ["O", "2b", 0, 0.0819, 0.5], ["O", "4c", 0.0027, 0.3502, 0.3868], ["O", "4c", 0.0026, 0.3573, 0.8869], ["O", "4c", 0.1488, 0.8189, 0.5414], ["O", "4c", 0.1498, 0.8182, 0.0423], ["O", "4c", 0.1655, 0.8391, 0.2879], ["O", "4c", 0.1649, 0.8411, 0.7875], ["O", "4c", 0.2079, 0.4621, 0.72], ["O", "4c", 0.2087, 0.4629, 0.2214], ["F", "4c", 0.0004, 0.6706, 0.7488], ["F", "4c", 0.167, 0.1719, 0.4159], ["F", "4c", 0.1668, 0.1721, 0.9182]], "relaxed_in": "r²SCAN", "starting_structure": "a guess, made by putting other elements into another crystal's structure, and relaxing or resizing it with learned potentials"}, "values": {"gap_slope_with_pressure_meV_per_GPa": 10.7, "gap_slope_with_log_volume_eV": -1.07, "least_direct_gap_slope_with_log_volume_eV": null, "log_moment_slope_with_log_volume": 0.27, "hydrostatic_bulk_modulus_GPa": 99.7}, "ground_state": {"method": "r²SCAN", "program": "dft", "energy_above_hull_meV_per_atom": 0, "band_gap_eV": 0.17, "magnetic_order": "ferromagnetic", "kind_of_order_is_decided_in_this_method": false}, "notes_on_the_results": {"notes": ["With 1% less and more volume (steps of 0.01 in ln V), and the shape and atoms relaxed, in the same magnetic order, the pressure changes by +1.03 and −0.97 GPa, which is a bulk modulus of 99.7 GPa. Each 1% of volume changes a by 0.31%, b by 0.38% and c by 0.28%, and the angles too.", "The r²SCAN gap changes by +11 meV when squeezed and by −10 meV when stretched, so dE/d ln V is −1.07 eV and dE/dP is 10.7 meV per GPa.", "The least direct gap is given no slope, since the cell folds the bands of a smaller one.", "The integral of the spin density's size, which is 1.08 μB per atom, changes by −0.27% when squeezed and by +0.28% when stretched, so d ln m/d ln V is 0.27. The net moment doesn't change.", "Its elastic constants didn't settle whether the structure is mechanically stable, and these results are for it with its symmetry kept.", "The remaining notes are on the crystal's structure and ground state.", "The crystal's relaxation began in space group P-62m with 18 atoms in the primitive cell, and didn't keep that symmetry.", "Its Eu has a moment of about 6 μB, which marks it as trivalent, or nearly so. The real trivalent ion has no moment in its ground state, since its orbital moment, which is left out here, cancels its spin. r²SCAN also puts its one empty majority-spin 4f level at or just above the Fermi level, which closes any real gap or makes it far too narrow."]}, "run_times": {"this_property": ["r²SCAN relaxation in a fixed cell, 7 runs (72 atoms, 48 k-points, spin-polarised): from 2.1 min (3 steps) to 12 min (6 steps) on 16 vCPUs, summing to 38 min.", "r²SCAN single point, 3 runs (36 atoms, 96 k-points, spin-polarised): 32 to 41 s each on 16 vCPUs (AMD EPYC), summing to 1.8 min.", "r²SCAN single point with band energies, 3 runs (36 atoms, 96 k-points, spin-polarised): from 76 s to 3.1 min (both of those: bands at 104 k-points) on 16 vCPUs, summing to 7.0 min.", "Together these used 12 vCPU-hours."]}}